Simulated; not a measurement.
{"formula": "LaPt3Al2", "space_group": "Cmcm", "property": "relaxed structure and formation energy", "method": {"name": "r²SCAN", "program": "our DFT code", "known_error": "On alloys and other crystals with few anions or none in our tests, it missed measured formation enthalpies by 0.05 eV per atom and volumes by 1.5% on average. Its competing phases and elements may have used any of our builds. Put on one zero, their energies agreed within 0.13 meV per atom in nine of ten, but about one magnetic run in fifty ended in another state."}, "notes": ["A learned potential took the relaxation's first steps, and DFT finished it. No distortion of lower symmetry was looked for, except any that an order of spins or orbitals brings, so the crystal may be unstable against one.", "The values with spin–orbit coupling rest on a further run, with no atom moved. All the others leave it out. In our tests on six compounds, our DFT code and VASP differed by 0.01 eV per atom on average in the coupling's effect on the formation energy.", "The hull is built from a list of measured and predicted phases of these elements, in the same method. Most of those were relaxed by a learned potential and then loosely by DFT, which in a few left the potential's cell as it was.", "In our tests the cohesive energies of 22 transition metals missed by 0.4 eV per atom on average, and a compound carries its elements' errors in proportion.", "The states at the Fermi level are averaged over about 0.1 eV.", "A label such as Pt1 counts that element's sites, in the structure's order.", "The formation energy is relative to double hcp La, fcc Pt and fcc Al."], "values": {"formation_energy_eV_per_atom": -1.16, "energy_above_hull_meV_per_atom": 31, "cohesive_energy_eV_per_atom": 5.85, "band_gap_eV": 0.0, "states_at_fermi_level_per_eV_per_atom": 0.51, "unenhanced_sommerfeld_coefficient_mJ_per_K2_per_mol_of_atoms": 1.19, "density_g_per_cm3": 11.4, "volume_Å3_per_atom": 18.88, "magnetic_order": "none", "formation_energy_with_spin_orbit_eV_per_atom": -1.128, "band_gap_with_spin_orbit_eV": 0.0, "states_at_fermi_level_with_spin_orbit_per_eV_per_atom": 0.5, "dimensions_of_bonding": 3, "is_polar": false, "nearest_neighbours_Å": {"Pt–Al": 2.45, "La–Pt": 2.99}, "neighbours": {"La": "11 Pt at 2.99 to 3.66 Å, 8 Al (4 at 3.58 and 4 at 3.64 Å) and 2 La at 4.02 Å", "Pt1": "4 Al at 2.57 Å, 4 Pt (2 at 2.72 and 2 at 2.82 Å) and 3 La (1 at 2.99 and 2 at 3.51 Å)", "Pt2": "4 Al (2 at 2.45 and 2 at 2.78 Å), 3 Pt (1 at 2.72 and 2 at 3.16 Å) and 4 La (2 at 3.27, 1 at 3.41 and 1 at 3.66 Å) [1 more Pt at 3.64 Å]", "Al": "6 Pt (2 at 2.45, 2 at 2.57 and 2 at 2.78 Å), 2 Al at 2.71 Å and 4 La (2 at 3.58 and 2 at 3.64 Å)"}, "lowest_mixture_of_other_formulas": [{"formula": "LaPt4Al3", "space_group": "R-3m", "share_of_atoms": 0.667, "formation_energy_eV_per_atom": -1.171, "structure_is_by_analogy": true}, {"formula": "LaPt2Al", "space_group": "Pnma", "share_of_atoms": 0.333, "formation_energy_eV_per_atom": -1.23, "structure_is_from": "OQMD"}], "energy_above_that_mixture_meV_per_atom": 31}, "structure": {"cell": {"a": 10.212, "b": 8.182, "c": 5.424}, "sites": [["La", "4c", 0, 0.1812, 0.25], ["Pt", "4c", 0, 0.5461, 0.25], ["Pt", "8g", 0.1781, 0.7932, 0.25], ["Al", "8e", 0.2897, 0, 0]], "relaxed_in": "r²SCAN", "before_relaxation": {"source": "a calculated one from the Alexandria database", "space_group": "Cmcm", "cell": {"a": 10.254, "b": 8.198, "c": 5.465}, "sites": [["La", "4c", 0, 0.1795, 0.25], ["Pt", "4c", 0, 0.5434, 0.25], ["Pt", "8g", 0.1751, 0.7944, 0.25], ["Al", "8e", 0.2892, 0, 0]]}}, "notes_on_the_results": {"notes": ["Another structure of this formula, one from the Materials Project in space group P6/mmm, lies 31 meV per atom below the crystal. That structure has a formation energy of −1.191 eV per atom and 18.1 Å³ per atom, and is listed with 6 atoms in its primitive cell. On its own mesh of k-points, that structure's gap is zero in r²SCAN.", "No lower state came from starting with parallel spins."]}, "run_times": {"relaxation_and_ground_state": ["The learned potential PET-MAD, first guess at the structure, which DFT may not use (12 atoms): 14 s on 4 vCPUs (AMD EPYC).", "Our DFT code, r²SCAN single point, 4 runs (12 atoms): from 19 s (180 k-points, light settings) to 42 s (180 k-points, spin-polarised, light settings) on 4 vCPUs (Intel Xeon), summing to 2.2 min.", "Our DFT code, r²SCAN single point (12 atoms, 420 k-points): 9 s on 16 vCPUs (Intel Xeon).", "Our DFT code, r²SCAN relaxation (12 atoms, 180 k-points, 7 steps): 8 s on 16 vCPUs (AMD EPYC).", "Our DFT code, r²SCAN single point with band energies (12 atoms, 192 k-points, bands at 180 k-points): 22 s on 16 vCPUs (Intel Xeon).", "Our DFT code, r²SCAN single point with density of states (12 atoms, 90 k-points, 720-point k-mesh for the density of states): 23 s on 16 vCPUs (Intel Xeon).", "Our DFT code, r²SCAN+SOC single point with density of states (12 atoms, 90 k-points, 720-point k-mesh for the density of states): 50 s on 16 vCPUs (Intel Xeon).", "Together these used 40 vCPU-minutes."]}}